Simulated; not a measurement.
{"formula": "BaIrP", "space_group": "Cmce", "property": "Mössbauer parameters", "of": {"nucleus": "193Ir"}, "method": {"name": "r²SCAN", "program": "dft", "known_error": "These runs use's own PAW data, which differ from the ground state's."}, "notes": ["Spin–orbit coupling is left out, which can move the gradients at and beside Ir. In our tests it moved some heavy elements' by next to nothing, and Bi's in Bi₂Se₃ by over half."], "structure": {"cell": {"a": 10.009, "b": 7.709, "c": 7.709}, "sites": [["Ba", "8d", 0.1815, 0, 0], ["Ir", "8f", 0, 0.1238, 0.3764], ["P", "8f", 0, 0.171, 0.6715]], "relaxed_in": "r²SCAN", "starting_structure": "a guess, made by putting other elements into another crystal's structure, and relaxing or resizing it with learned potentials"}, "values": {"sites": {"Ir": {"isomer_shift_mm_per_s": 0.48, "quadrupole_splitting_mm_per_s": 7.31, "Vzz_1e21_V_per_m2": 47.4, "asymmetry": 0.06, "Vzz_axis": "along a"}}}, "ground_state": {"method": "r²SCAN", "program": "dft", "energy_above_hull_meV_per_atom": 0, "magnetic_order": "none"}, "notes_on_the_results": {"notes": ["The parameters are for atoms at rest. Velocities are for the γ ray of 73 keV. The splitting has the sign of eQVzz, for the ground level's tabulated quadrupole moment Q of +751 mb (Stone, IAEA, INDC(NDS)-0833, 2021).", "By Löwdin's projections in the DFT code, Ir's d orbitals hold 8.08 electrons, and dxy + dx²−y² − (dxz + dyz)/2 − dz² is −0.22, with z along the axis of Vzz. These counts move charge from anions to cations, so they compare only between sites with like neighbours, and to about 0.03 electron. A positive imbalance makes Vzz more positive, but uneven p orbitals, which aren't counted, often outweigh it.", "The isomer shift is against Ir metal, from the density at the nucleus by a straight line that is fitted to the measured shifts of 7 sites. So few sites make the known error itself unsure, and five of them are complex ions, which we calculated in salts of our own choice."]}, "run_times": {"this_property": ["r²SCAN single point with electric field gradients (12 atoms, 700 k-points): 43 s on 4 vCPUs (Intel Xeon).", "r²SCAN single point with electric field gradients on a coarser k-mesh as a check (12 atoms, 300 k-points): 39 s on 4 vCPUs (Intel Xeon).", "r²SCAN single point (12 atoms, 300 k-points): 14 s on 16 vCPUs (AMD EPYC).", "Together these used 9.2 vCPU-minutes."]}}